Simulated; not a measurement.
{"formula": "Ag2InAlO4", "space_group": "P-3m1", "property": "point defect", "of": {"defect": "interstitial H"}, "method": {"name": "r²SCAN supercell at one k-point, searched from several starting structures in PBEsol, corrected for its size, and set against HSE06's band edges", "program": "VASP 6.6.1, with our DFT code for the band edges and the permittivity, and pydefect 0.10.1 for the correction", "known_error": "Hydrogen's levels were 0.07 eV from measured ones on average in eight semiconductors; formation energies were 0.5 eV off for Schottky and Frenkel pairs, nearly all in halides, and a like calculation of neutral oxygen vacancies was 0.8 eV off."}, "notes": ["Charges from +1 to −1 were calculated, in a supercell of 96 atoms whose images lie 10.6 Å apart. There, at one mean-value k-point, away from Γ, VASP relaxed 14 defect structures with PBEsol, and then, with r²SCAN, the best at each charge that the defect held. A relaxation stops, often at its first step in the second functional, once it is predicted to gain under 4 meV more in the first or 8 meV in the second, and that gain is counted. One that runs out of steps may have up to 50 meV left. The size correction (after Kumagai and Oba) uses a static permittivity of 7.8 to 10.8 by axis.", "Only its likeliest places were calculated, so a lower one may have been missed. Only the nearest neighbours are listed, so longer bonds may be left out.", "The remaining notes are on the crystal's structure and ground state.", "r²SCAN puts Cu's and Ag's filled d levels too high, so such a compound's gap is typically 0.8 to 1.5 eV too narrow, and can close."], "caution": "Some of these results are doubtful; see the notes after them.", "values": {"host_band_gap_eV": 2.04, "stable_charges": [1, 0], "transition_levels": [{"charges": "+1/0", "above_valence_band_eV": 1.99, "below_conduction_band_eV": 0.06, "kind": "shallow donor"}], "formation_energy_with_fermi_level_at_valence_band_top_eV": {"+1": 0.3, "0": 2.29, "-1": 4.84}, "formation_energy_with_fermi_level_in_mid_gap_eV": 1.32, "growth_for_these_energies": {"chemical_potentials_from_elements_at_0_K_eV": {"H": -1.33}, "in_equilibrium_with": ["the phases into which the crystal would decompose, in its place", "elemental Ag", "solid AgInO₂ from the Materials Project", "solid In₂O₃ from the Materials Project", "solid InO(OH) from the Materials Project"]}}, "structure": {"cell": {"a": 3.071, "c": 12.557}, "sites": [["Ag", "2d", "1/3", "2/3", 0.2604], ["In", "1a", 0, 0, 0], ["Al", "1b", 0, 0, 0.5], ["O", "2d", "1/3", "2/3", 0.094], ["O", "2d", "1/3", "2/3", 0.4279]], "relaxed_in": "r²SCAN", "starting_structure": "a calculated one from the Open Quantum Materials Database"}, "ground_state": {"method": "r²SCAN", "program": "our DFT code", "energy_above_hull_meV_per_atom": 96, "magnetic_order": "none"}, "notes_on_the_results": {"notes": ["Aligned by the mean electrostatic potential, HSE06's valence-band top lies 0.69 eV below r²SCAN's, and its conduction-band bottom 0.20 eV above r²SCAN's, whose gap is 1.15 eV with the supercell's settings. Unless it is said below, a deep level stays put while those edges move, so its depth changes by that edge's shift.", "The level (+1/0) is shallow: no deeper state of its electron was found by a search that began in PBEsol, and a hydrogen-like model with a calculated band mass of 0.39 free-electron masses binds it by roughly 0.057 eV. No negative state was found to be stable in the gap (though the crossing (+1/−1) lies only 0.22 eV inside the conduction band).", "At a charge of +1, it has 1 O at 0.98 Å.", "At a charge of −1 it or the atoms near it can rearrange, but the best such structure that was found misses being stable by 0.51 eV where it comes nearest: it has 3 Ag at 1.86 Å.", "By these energies the crystal can't form from O₂ at 1000 K and 1 bar (−1.10 eV for O), so, of the growths that its competing phases allow, the one that needs the least of that gas is taken, whether or not it is the best. These energies put the crystal 96 meV per atom above its competing phases of other formulas, so it is taken as level with them, which narrows the chemical potentials' range or fixes them. From H₂ gas at 1000 K and 1 bar, whatever else that would form, H⁺ costs −0.32 eV with the Fermi level at the valence-band top.", "Steam and hydrogen's other gaseous compounds are counted only as solids at 0 K, so in a crystal that hydrogen reduces easily the true formation energy is higher. No growth is in equilibrium with so unstable a crystal. Its own atoms' chemical potentials are on average 0.10 eV higher than those that are used, and one element's may be many times that, which would shift the formation energies, but not the levels."]}, "run_times": {"this_property": ["Our DFT code, r²SCAN single point (8 atoms, 144 k-points): 8 s on 4 vCPUs (Intel Xeon).", "Our DFT code, HSE06 single point with band energies (8 atoms, 225 k-points, bands at 2 k-points): 27 s on 16 vCPUs (AMD EPYC).", "Our DFT code, r²SCAN single point with band energies (8 atoms, 225 k-points, bands at 4 k-points): 9 s on 4 vCPUs (Intel Xeon).", "Our DFT code, r²SCAN DFPT Γ-point phonons, permittivity and Born charges with their ground state (8 atoms, 225 k-points, further k-points of its own for the field's response): 31 s on 16 vCPUs (AMD EPYC).", "pydefect, finite-size charge corrections, 14 runs: 2 to 3 s each on 4 vCPUs (AMD EPYC), summing to 40 s.", "Its runs, timed or not, include those on the perfect crystal, and any on an element, but not those behind its hull of competing phases."]}}